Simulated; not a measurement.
{"material": "amorphous Ti₇₀B₃₀", "family": "amorphous metals", "design": {"base": "Ti", "second": "B", "second_percent": 30, "third": null, "third_percent": 0, "fourth": null, "fourth_percent": 0}, "nominal_atomic_percent": {"B": 30.0, "Ti": 70.0}, "method": "The learned potential PET-MAD-S 1.6 cooled 6 melts of about 100 atoms (starting temperature 2700 to 3000 K) at 74 to 81 K/ps, with its pressure corrected to DFT's, to 45% of their starting temperature, and then to 300 K in a few ps. r²SCAN then relaxed each glass's atoms and volume at 0 K. So fast a quench leaves more disorder than a real glass has, and the composition may really crystallise or unmix. VASP then calculated the cells in r²SCAN at one k-point, without spin. A cell counts as relaxed if no force is over 0.15 eV/Å. A learned potential proposes how the ions follow a strain, and directions in which it slides are pinned. That can leave one cell's modulus a fifth too high. The moduli are Voigt's averages, an upper bound. Neighbours are counted within the mean of their solid-angle shells (but within 0.4 Å of the sum of their covalent radii for a pair of B or P with B, Si, P or Ge), and their means are over the atoms. The mean bond length is over all those pairs. The check against measurements used each kind of bond's median instead, and not this mean. The formation energy is from the elements' crystals and molecules, whose runs had their own cutoff and k-meshes, with no correction.", "check_against_measurements": {"summary": "Against measurements on amorphous metals, this method's mean error, and its root-mean-square error in a change, were: density 3% high and 9% (31 cases); Young's modulus 9% low and 17% (58 cases, and 2 with no value). Over amorphous materials of all sorts, they were 1% high and 2% for 50 bond lengths, and 1% high and 13% for 53 coordination numbers. No formation energy or thermal conductivity was compared. Magnetisations were compared almost only for alloys rich in Fe, Co and Ni. The spins start parallel, so a dilute alloy can keep a moment here and really be no ferromagnet, as Co₄₅Y₅₅ did, with 0.12 T.", "properties": {"density": {"bar": "missed, with an error in a change of 9%, against a bar of 5.5% and 80% for predicting no change", "least_change_taken_as_resolved": "10%"}, "Young's modulus": {"bar": "missed, with an error in a change of 17% (20% among films), against a bar of 11% and 81% for predicting no change", "least_change_taken_as_resolved": "22%"}}}, "density_g_per_cm3": {"mean": 4.477, "standard_error": 0.003, "cells": 6}, "youngs_modulus_gpa": null, "mean_coordination": {"mean": 11.523, "standard_error": 0.041, "cells": 6}, "mean_bond_length_angstrom": {"mean": 2.689, "standard_error": 0.002, "cells": 6}, "formation_energy_ev_per_atom": {"mean": -0.277, "standard_error": 0.006, "cells": 6}, "reuss_lower_bound_on_youngs_modulus_gpa": null, "neighbours": {"B": {"B": {"number": 1.089, "median_distance_angstrom": 1.76}, "Ti": {"number": 7.611, "median_distance_angstrom": 2.377}}, "Ti": {"B": {"number": 3.262, "median_distance_angstrom": 2.377}, "Ti": {"number": 9.471, "median_distance_angstrom": 2.906}}}, "notes_on_the_results": {"why_null": "Values of youngs_modulus_gpa and reuss_lower_bound_on_youngs_modulus_gpa that aren't known to be sound are left out."}, "run_times": ["melt and quench on the learned potential PET-MAD-S 1.6, 6 runs (100 atoms): 3,387 to 7,346 s each on 4 vCPUs (AMD EPYC, Intel Xeon).", "r²SCAN relaxation in VASP, 6 runs (100 atoms): 771 to 2,061 s each on 16 vCPUs (AMD EPYC, Intel Xeon).", "r²SCAN elastic constants in VASP, 6 runs (100 atoms): 1,174 to 2,127 s each on 16 vCPUs (AMD EPYC, Intel Xeon)."]}